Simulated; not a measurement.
{"formula": "RbAcSiSe4", "space_group": "P2_1/m", "property": "Bader charges", "method": {"name": "r²SCAN+rVV10, with Bader's analysis of the density", "program": "our DFT code", "known_error": "In our tests on over 100 crystals, our DFT code's and VASP's mean charges of an element differed by 0.01 e in the median, and by about 0.3 e at most, in perchlorates, where our DFT code's match a calculation with all the electrons."}, "notes": ["A Bader charge is not an oxidation state: in a salt it's usually smaller, and in an alloy it also counts how the atoms share the space.", "Our own script averages the atoms' charges, and gives any maximum of the density on a bond between two like atoms of a non-metal or metalloid to those atoms.", "The values leave out spin–orbit coupling.", "The remaining notes are on the crystal's structure and ground state.", "The gap in r²SCAN+rVV10 is typically 20 to 30% too narrow, by our tests."], "structure": {"cell": {"a": 6.895, "b": 7.01, "c": 9.367, "beta": 108.38}, "sites": [["Rb", "2e", 0.2202, 0.25, 0.4305], ["Ac", "2e", 0.2675, 0.25, 0.9501], ["Si", "2e", 0.7, 0.25, 0.8066], ["Se", "2e", 0.8792, 0.25, 0.0587], ["Se", "2e", 0.8969, 0.25, 0.6562], ["Se", "4f", 0.4875, 0.5054, 0.7646]], "relaxed_in": "r²SCAN+rVV10", "starting_structure": "a calculated one from the Alexandria database"}, "values": {"mean_charges_e": {"Rb": 0.83, "Ac": 2.03, "Si": 2.25, "Se": -1.28}, "mean_basin_volumes_Å3": {"Rb": 28.9, "Ac": 25.4, "Si": 7.9, "Se": 38.1}}, "ground_state": {"method": "r²SCAN+rVV10", "program": "our DFT code", "energy_above_hull_meV_per_atom": 0, "magnetic_order": "none"}, "run_times": {"this_property": ["Our DFT code, r²SCAN+rVV10 single point with Bader charges (14 atoms, 96 k-points): 22 s on 16 vCPUs (AMD EPYC)."]}}